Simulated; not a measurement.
{"material": "amorphous Si₂₆As₂₁Se₅₃", "family": "selector and phase-change alloys", "design": {"base": "Se", "second": "Si", "second_percent": 26, "third": "As", "third_percent": 21, "fourth": null, "fourth_percent": 0}, "nominal_atomic_percent": {"As": 21.0, "Se": 53.0, "Si": 26.0}, "method": "A learned potential (a NEP) cooled 6 melts of about 100 atoms (starting temperature 1200 K) at 0.7 K/ps, under 0.3 GPa, and another, PET-MAD, annealed them. r²SCAN+rVV10 then relaxed each glass's atoms and volume at 0 K. The melts were cooled under a load, which was chosen to bring six trial glasses near their measured densities. So fast a quench leaves more disorder than a real glass has, and the composition may really crystallise or unmix. VASP then calculated the cells in r²SCAN+rVV10 at one k-point, without spin. A cell counts as relaxed if no force is over 0.15 eV/Å. A learned potential proposes how the ions follow a strain or a field, and directions in which it slides are pinned. That can leave one cell's modulus a fifth too high. The moduli are Voigt's averages, an upper bound. Neighbours are counted within 0.4 Å of the sum of their covalent radii but not across four-membered rings, and their means are over the atoms. The mean bond length averages each kind of bond's median. The formation energy is from the elements' crystals and molecules, whose runs had their own cutoff and k-meshes, with no correction. The electrons' responses are plain r²SCAN's. The spectrum is of independent electrons on a finer mesh, with the empty bands raised by HSE06's shift. Tauc's line is fitted where α is 100,000 to 400,000 per cm. The index is at 1550 nm, from that spectrum alone. The index leaves out the defects' absorption, below the Tauc gap or under 0.25 eV in r²SCAN. A nearly gapless cell's index can be a fifth from the others'.", "check_against_measurements": {"summary": "Against measurements on chalcogenide films and glasses, this method's mean error, and its root-mean-square error in a change, were: density 3% low and 4% (32 cases, and 1 with no value); Young's modulus 14% low and 20% (32 cases); index 7% high and 11% (18 cases); dielectric constant κ 4% high and 24% (8 cases, and 2 with no value); Tauc gap 22% low and 29% (27 cases). Over amorphous materials of all sorts, they were 1% high and 2% for 50 bond lengths, and 1% high and 13% for 53 coordination numbers. Between like materials the Tauc gap did no better than predicting no change. There were too few cases to judge dielectric constant κ. No formation energy or thermal conductivity was compared.", "properties": {"density": {"bar": "met", "least_change_taken_as_resolved": "10%"}, "Young's modulus": {"bar": "missed, with an error in a change of 20%, against a bar of 13% and 44% for predicting no change", "least_change_taken_as_resolved": "22%"}, "refractive index": {"bar": "missed, with an error in a change of 11%, against a bar of 3.5% and 22% for predicting no change", "least_change_taken_as_resolved": "13%"}, "mean bond length": {"bar": "missed, with an error in a change of 2.7% among films, against a bar of 2% and 22% for predicting no change", "least_change_taken_as_resolved": "4%"}, "mean coordination number": {"bar": "missed, with an error in a change of 13% (15% among films), against a bar of 10% and 69% for predicting no change", "least_change_taken_as_resolved": "17%"}}, "failed": {"Tauc gap, between like materials": "an error in a change of 29%, against a bar of 9% and 24% for predicting no change"}}, "remarks": ["Tauc's line is fitted to the cells' mean r²SCAN spectrum of independent electrons, raised by that much, where α is 100,000 to 400,000 cm⁻¹."], "density_g_per_cm3": {"mean": 3.563, "standard_error": 0.059, "cells": 6}, "youngs_modulus_gpa": {"mean": 15.277, "standard_error": 1.395, "cells": 5}, "refractive_index": {"mean": 2.369, "standard_error": 0.04, "cells": 4}, "static_dielectric_constant": {"mean": 7.073, "standard_error": 0.434, "cells": 3}, "tauc_gap_ev": {"mean": 2.061, "standard_error": 0.055, "cells": 4}, "mean_coordination": {"mean": 2.723, "standard_error": 0.004, "cells": 6}, "mean_bond_length_angstrom": {"mean": 2.342, "standard_error": 0.001, "cells": 6}, "formation_energy_ev_per_atom": {"mean": -0.255, "standard_error": 0.005, "cells": 6}, "reuss_lower_bound_on_youngs_modulus_gpa": 10.38, "neighbours": {"As": {"As": {"number": 1.476, "median_distance_angstrom": 2.495}, "Se": {"number": 0.881, "median_distance_angstrom": 2.422}, "Si": {"number": 0.595, "median_distance_angstrom": 2.393}}, "Se": {"As": {"number": 0.349, "median_distance_angstrom": 2.422}, "Si": {"number": 1.651, "median_distance_angstrom": 2.29}}, "Si": {"As": {"number": 0.481, "median_distance_angstrom": 2.393}, "Se": {"number": 3.365, "median_distance_angstrom": 2.29}, "Si": {"number": 0.154, "median_distance_angstrom": 2.376}}}, "spectrum": {"note": "Near and below the gap it includes the defect states that so fast a quench leaves.", "photon_energy_ev": [1.1, 1.6, 2.1, 2.6, 3.1, 3.6, 4.1, 4.6, 5.1], "epsilon_2": [0.015, 0.37, 0.811, 1.171, 2.421, 3.965, 5.414, 6.3, 7.057]}, "notes_on_the_results": {"remarks": ["Cell 4 gave no response to a field. Its ε∞ was very uneven or far too large, as a level in the gap can make it, and is left out.", "Cell 6 gave no elastic constants. They came out unstable, which this method's noise can cause.", "HSE06's highest filled and lowest empty levels at Γ, which may be a defect's, lie 1.43, 1.26, 0.81, 0.31 eV apart in the cells. It puts the six levels on each side of the gap 0.50 eV further apart, on average, than r²SCAN does.", "The cells' own indices are 2.278, 2.358, 2.471, 2.367, and those cells' mean density is 3.541 g/cm³."]}, "run_times": ["melt and quench on a learned NEP in LAMMPS, and an anneal on PET-MAD-S 1.6, 6 runs (96 to 104 atoms): 1,227 to 1,507 s each on 4 vCPUs (AMD EPYC).", "r²SCAN+rVV10 relaxation in VASP, 6 runs (96 to 104 atoms): 753 to 5,058 s each on 16 vCPUs (AMD EPYC, Intel Xeon).", "r²SCAN response to a field in VASP, 4 runs (96 to 104 atoms): 2,125 to 3,595 s each on 16 vCPUs (AMD EPYC, Intel Xeon).", "r²SCAN+rVV10 force constants in VASP, 4 runs (96 to 104 atoms): 484 to 953 s each on 16 vCPUs (AMD EPYC).", "r²SCAN+rVV10 elastic constants in VASP, 5 runs (96 to 104 atoms): 740 to 1,701 s each on 16 vCPUs (AMD EPYC).", "HSE06 levels in VASP, 4 runs (96 to 104 atoms): 147 to 1,321 s each on 16 vCPUs (AMD EPYC, Intel Xeon).", "r²SCAN optical spectrum in VASP, 4 runs (96 to 104 atoms): 555 to 861 s each on 16 vCPUs (AMD EPYC).", "r²SCAN+rVV10 elastic constants in VASP, with no result: 1,174 s on 16 vCPUs (AMD EPYC)."]}